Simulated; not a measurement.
{"formula": "AgAu5Zn2", "space_group": "Pbam", "property": "optical response and colour of a metal", "method": {"name": "r²SCAN", "program": "dft", "known_error": "In our tests on 21 metals, its reflectance near 633 nm missed the measured one by 4 percentage points in the median, but by 19 to 28 in copper, TiN and AuAl₂, and in an earlier test by 38 in VN."}, "notes": ["The spectrum is that of independent particles, without local fields or spin–orbit coupling. The free electrons' damping isn't calculated, but taken as 0.1 eV. The transitions between bands are smeared by 0.1 eV, and their lifetimes, which would smooth peaks and dips, are left out.", "A reflectance is a flat surface's at normal incidence, and the colour is that of its mirror reflection in daylight. They and ε are means over polarisations. The film is free-standing and has that mean ε, and the sunlight is AM1.5G. The sphere is far smaller than the wavelength, and a value for a range is a mean over photon energy. The dip is the lowest clear local minimum from 390 to 750 nm, and its place is only rough.", "r²SCAN puts the filled d bands of Au too high, so any transitions from them begin too low, in a true metal by some tenths of an eV.", "The lowest plasmon is taken as the first energy at which ε₁ rises through zero with an ε₂ under 2, or under 5 if that zero is sharp."], "values": {"unscreened_plasma_energy_of_free_electrons_eV": 7.12, "least_unscreened_plasma_energy_over_polarisations_eV": 6.98, "polarisation_of_plasmon_and_onset": "none, as they are those of the mean ε", "lowest_plasmon_eV": null, "interband_onset_eV": null, "reflectance_percent": {"450 nm": 50, "550 nm": 60, "633 nm": 82, "650 nm": 84}, "permittivity_at_633_nm": {"ε1": -12, "ε2": 5.0}, "dip_in_reflectance": {"wavelength_nm": 480, "reflectance_percent": 49}, "interband_ε2": {"0.5 eV": 97, "0.75 eV": 42, "1 eV": 17, "1.25 eV": 9.3, "1.5 eV": 5.9, "2 eV": 4.4, "3 eV": 10, "5 eV": 4.3}, "plasmonic_quality_−ε1/ε2_at_633_nm": 2.4, "colour_CIELAB": {"L*": 83, "a*": 11, "b*": 12, "C*": 17}, "sunlight_absorbed_by_an_opaque_piece_percent": 21, "daylight_through_a_10_nm_film_percent": 47, "width_of_hyperbolic_range_eV": 0.0, "absorption_of_a_small_sphere_in_water_um2_per_um3": {"400 to 700 nm": 26, "700 to 1350 nm": 1.3}, "mean_interband_ε2_from_800_to_2500_nm": 27}, "structure": {"cell": {"a": 5.693, "b": 11.412, "c": 4.093}, "sites": [["Ag", "2a", 0, 0, 0], ["Au", "2c", 0, 0.5, 0], ["Au", "4g", 0.0045, 0.2492, 0], ["Au", "4h", 0.2427, 0.8787, 0.5], ["Zn", "4h", 0.2427, 0.6282, 0.5]], "relaxed_in": "r²SCAN", "starting_structure": "a calculated one from the Alexandria database"}, "ground_state": {"method": "r²SCAN", "program": "dft", "energy_above_hull_meV_per_atom": 29, "magnetic_order": "none"}, "notes_on_the_results": {"notes": ["The free electrons' plasma energy is 7.12 eV (7.0 along a, 7.0 along b and 7.4 along c). The mean ε₁ first rises through zero at 5.78 eV, but with an ε₂ of 4.0 that is too damped to count as a plasmon. With such a loss a zero counts only if its width is under a fifth of its energy, and this one's width is more than that energy. The mean ε has no plasmon up to 22 eV.", "Up to 8 eV, the mean ε₂ of the transitions between bands has a local peak of 10 at 2.9 eV. It is already over 1 at 0.3 eV, the lowest energy that is looked at, so no onset is given.", "The absorption of a small sphere of it in water has no strong, clear peak between 0.5 and 5 eV, but rises to 88 μm² per μm³ by 5 eV. The sphere's plasmon needs ε₁ near −3.5 and a small ε₂.", "From 7.63 eV to 7.90 eV, ε₁ is negative for one polarisation and positive for another, and that is the widest of several such stretches. But to count as hyperbolic it has to be larger in size than ε₂ in both, and no such range is 0.05 eV wide. Within that stretch it comes nearest at 7.84 eV, where ε is 0.00 + 3.7i along a, 0.04 + 3.7i along b and −0.04 + 3.5i along c."]}, "run_times": {"this_property": ["r²SCAN single point with independent-particle optics (16 atoms, 216 k-points, 220 bands, k·p interpolation between the k-points): 3.4 min on 4 vCPUs (AMD EPYC)."]}}